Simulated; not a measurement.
{"formula": "MgMo2O2(PO4)2", "space_group": "P1", "property": "a calculation that gave no result", "of": {"calculation": "an absorption spectrum", "settings": {"gap": "HSE06", "wavelength": 589, "thickness": 500}}, "method": {"name": "an absorption spectrum, for the crystal as relaxed in r²SCAN+U (U = 2.7 eV on Mo)", "program": "dft"}, "notes": ["Those differ slightly, which adds to the error of any difference between the runs, and can by itself fail a check.", "The remaining notes are on the crystal's structure and ground state.", "The gap in r²SCAN+U may be too narrow, but a U on Mo or W can also open a gap in a crystal that is really a metal.", "r²SCAN+U can choose the wrong magnetic order, or give one to a crystal that really has none."], "caution": "The crystal's structure or ground state is in some doubt; see the notes after the results.", "structure": {"cell": {"a": 5.309, "b": 5.491, "c": 7.296, "alpha": 108.14, "beta": 107.54, "gamma": 96.33}, "sites": [["Mg", "1a", 0, 0, 0], ["Mo", "1a", 0.7391, 0.3769, 0.7316], ["Mo", "1a", 0.7425, 0.4091, 0.2429], ["P", "1a", 0.072, 0.0204, 0.4823], ["P", "1a", 0.419, 0.7615, 0.9899], ["O", "1a", 0.0515, 0.725, 0.3742], ["O", "1a", 0.118, 0.6612, 0.8507], ["O", "1a", 0.3581, 0.1517, 0.6306], ["O", "1a", 0.4219, 0.0565, 0.0945], ["O", "1a", 0.4834, 0.6181, 0.1412], ["O", "1a", 0.6244, 0.7365, 0.8784], ["O", "1a", 0.6802, 0.4415, 0.4735], ["O", "1a", 0.8385, 0.3016, 1.0019], ["O", "1a", 0.8817, 0.0517, 0.6061], ["O", "1a", 0.9902, 0.1339, 0.3049]], "relaxed_in": "r²SCAN+U (U = 2.7 eV on Mo)", "starting_structure": "a calculated one from the Materials Project"}, "ground_state": {"method": "r²SCAN+U", "program": "dft", "energy_above_hull_meV_per_atom": 38, "magnetic_order": "antiferromagnetic"}, "notes_on_the_results": {"notes": ["It was stopped before it finished.", "The remaining notes are on the crystal's structure and ground state.", "Started from a learned potential's guess instead, DFT relaxes the crystal into another form, with space group P1 and 12.37 Å³ per atom, which is 6 meV per atom lower, and which the energy above the hull doesn't count."]}, "run_times": {"this_calculation": ["HSE06 single point with band energies (30 atoms, 3×3×3 k-mesh, bands at 7 k-points, spin-polarised): 2.8 min on 16 vCPUs (AMD EPYC).", "PBEsol+U single point, 2 runs (30 atoms, 8 k-points, spin-polarised): 15 s each on 4 vCPUs (AMD EPYC).", "PBEsol+U search for the lowest filling of the orbitals (30 atoms, 8 k-points, spin-polarised, light settings): 27 s on 4 vCPUs (AMD EPYC).", "HSE06 single point with band energies (30 atoms, 3×3×3 k-mesh, bands at 7 k-points, spin-polarised): 16 min on 16 vCPUs (AMD EPYC).", "r²SCAN+U single point with independent-particle optics, unfinished (30 atoms, 120 k-points, 104 empty bands, spin-polarised): 5.0 h on 16 vCPUs (AMD EPYC).", "Together these used 85 vCPU-hours."]}}